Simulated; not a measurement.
{"fragment": "Si(CH3)3", "formula": "SiC3H9", "face": "θ-CuAl₂(101)", "about": "Part of a network of reactions for the thermal atomic layer deposition of CuAl2 on itself. The slab was cut from the crystal at rev-vdW-DF2's lattice (a = 6.044, c = 4.870 Å), and is 6.3 Å thick, with its lowest 42% of atoms held and Al and Cu outermost. In rev-vdW-DF2 its surface energy is 20% above that of the lowest face that was tried, (001), at chemical potentials midway between those of the film's equilibria with its two neighbouring solids. In rev-vdW-DF2's tests of this slab with Cl, CO and an adatom, a finer k-mesh than the energies' moved an energy of adsorption by up to 0.03 eV (2.5%), a wider cell (where the site was the same) by 0.01 eV (1.1%), and more held layers by 0.11 eV (10.4%), where the percentages are of those energies' mean size. By rev-vdW-DF2's static energies this ending would take up more Al even at the film's Al-poor limit, so a lone fragment here binds to a face that would probably be partly covered. The film is taken to be this form of the crystal, though it may grow in another, or be amorphous.", "method": "Plane-wave PAW DFT. rev-vdW-DF2 made the structures and vibrations, from starts that learned potentials proposed, and r²SCAN+rVV10, optB88-vdW and RPBE are single points on those structures. optB88-vdW is close kin to rev-vdW-DF2, so their agreement shows little, and RPBE has no dispersion, so it binds large fragments too weakly. A star marks what is adsorbed. Each fragment is alone in its cell on a clean face, where a film that grows is crowded and rough. Energies are electronic, with no zero-point energy unless they say so. The slab is Al48Cu24, with its lowest 30 atoms held, in a cell of 1.41 nm² by 25 Å, with a dipole correction. Its k-mesh is 2×2 shifted for structures and 3×3 shifted for energies, which are extrapolated from a Gaussian smearing of 0.2 eV. Each energy had a search for lower electronic states. rev-vdW-DF2's also tested for a magnet, and the other methods have spin only where it found one. Free molecules and solids were relaxed in rev-vdW-DF2 too, in cells and meshes of their own, and each method has one cutoff for them and the slab. Atoms count as bonded within 1.22 times the sum of their covalent radii plus 0.1 Å, and hollows of different stacking aren't told apart. Wavenumbers are with the slab held still, so by the reduced mass the stretch of a bond to one of its atoms is too low, by up to about half where that atom is much the lighter.", "search": "The learned potential PET-MAD relaxed 112 starts, which were made by docking it at random sites. It then tried 64 changes to the lowest. Another learned potential relaxed 144 more starts. DFT relaxed 5 of the proposed structures.", "known_errors": ["Against 9 binding energies of H, O and small molecules on Ru, Rh and Ir, derived from measurements, the mean absolute error was 0.33 eV (29% of the mean size) in rev-vdW-DF2, 0.49 (43%) in r²SCAN+rVV10, 0.33 (29%) in optB88-vdW and 0.29 (25%) in RPBE. In rev-vdW-DF2, all of them were too strong. RPBE's error is mostly that of NH₃ and two alkanes, which it binds too weakly or not at all. In rev-vdW-DF2, 7 differences between them of over 0.2 eV (0.61 on average) were 25% off, and 100% had the right sign. So rev-vdW-DF2 missed our pass mark (0.2 eV and 25%, with differences under 50% off and 85% right in sign). Trends between faces are barely tested. No measured case had a halogen, a precursor or a large ligand, or was on Mo or a compound.", "A random 75 early fragments were searched again, about three times as hard and from another seed. In rev-vdW-DF2 that found a state over 0.1 eV lower (3% of a mean formation energy) in 6 of them, by at most 0.8 eV. The larger ones among them had had about 50 to 65 starts on PET-MAD, where later ones have 112."], "formation_energy_eV": {"reaction": "3 CH4(g) + SiH4(g) → Si(CH3)3* + 3.5 H2(g)", "rev-vdW-DF2": 0.26, "r²SCAN+rVV10": 0.21, "optB88-vdW": 0.23, "RPBE": 1.23, "range": "1.02 eV, 211% of their mean size (0.05 eV without RPBE)", "signs": "agree"}, "in_rev-vdW-DF2": {"bonded": "Si to 1 Al and 1 Cu", "bonds_to_the_slab_Å": {"Si5–Cu(s)": [2.48], "Si5–Al(s)": [2.79]}, "own_bonds_Å": {"C1–Si5": 1.91, "Si5–C6": 1.89, "Si5–C10": 1.9}, "bader_charge_e": -0.11, "bader_charges_e": {"C1": -0.7, "Si5": 1.95, "C6": -0.7, "C10": -0.68}, "work_function_eV": {"clean": 4.6, "with_it": 4.33}, "d_band_centre_of_the_bonded_atoms_when_clean_eV": -3.3, "largest_move_of_a_slab_atom_Å": 0.15, "wavenumbers_cm-1": "19 35 39 123 134 144 169 189 193 200 233 279 589 651 669 673 716 729 820 826 836 1218 1226 1237 1389 1394 1397 1401 1406 1413 2909 2916 2921 2980 2993 2996 3006 3008 3013", "poses_and_their_eV_above_it_on_the_structures_mesh": [["Si to 1 Al and 1 Cu", 0.0], ["Si to 1 Al", 0.02]], "structure_Å": "C1 0.00 0.00 2.83; H2 0.76 0.66 2.39; H3 0.18 -0.04 3.92; H4 -0.98 0.46 2.67; Si5 0.13 -1.78 2.16; C6 -1.31 -2.78 2.87; H7 -1.31 -2.70 3.97; H8 -1.23 -3.84 2.61; H9 -2.28 -2.41 2.50; C10 1.74 -2.40 2.95; H11 1.88 -3.48 2.81; H12 1.70 -2.20 4.04; H13 2.63 -1.89 2.55; Cu(s) 0.52 -2.52 -0.18; Al(s) -0.88 -0.50 -0.10"}, "run_times": ["a search for a fragment's poses with the learned potential PET-MAD (85 atoms): 386 s on 16 vCPUs (Intel Xeon).", "relaxations with a learned potential, and not DFT (85 atoms): 23 s on one shared H100.", "rev-vdW-DF2 relaxation of a slab, 6 runs (72 to 85 atoms): 53 to 780 s each on 16 vCPUs (AMD EPYC, Intel Xeon).", "rev-vdW-DF2 single point on a slab, with a search for lower electronic states, 4 runs (72 to 85 atoms): 18 to 608 s each on 16 vCPUs (AMD EPYC, Intel Xeon).", "r²SCAN+rVV10 single point on a slab, with a search for lower electronic states, 2 runs (72 to 85 atoms): 317 to 322 s each on 16 vCPUs (Intel Xeon).", "optB88-vdW single point on a slab, with a search for lower electronic states, 2 runs (72 to 85 atoms): 32 to 114 s each on 16 vCPUs (Intel Xeon).", "RPBE single point on a slab, with a search for lower electronic states, 2 runs (72 to 85 atoms): 27 to 109 s each on 16 vCPUs (AMD EPYC, Intel Xeon).", "rev-vdW-DF2 force constants of an adsorbate by finite differences in the DFT code, 3 runs (85 atoms): 443 to 1,034 s each on 16 vCPUs (AMD EPYC, Intel Xeon)."]}